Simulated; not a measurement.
{"property": "capture of carriers at a defect's level", "host": "bixbyite In₂O₃", "formula": "In2O3", "space_group": "Ia-3", "defect": "Si on a site of In next to a vacancy of In", "symbol": "Si_In–v_In", "level": "(0/-1)", "lies_on": "site 1 of In's 2 kinds (6 O at a mean 2.18 Å in the crystal) and site 2 of In's 2 kinds (6 O at a mean 2.19 Å in the crystal)", "method": "Every value is calculated by DFT, and not measured, in our plane-wave PAW DFT code. Each is under its method's name: the screened hybrid HSE06; DD-r²SCAN, which is r²SCAN with a share of 1/ε∞ = 0.232 of unscreened exact exchange; the middle-range hybrid HISS; or plain r²SCAN, whose gap is too narrow. The cell has 160 sites, on r²SCAN's lattice, with one mean-value k-point and smooth cutoffs centred on 510 eV (HSE06 and HISS) and 540 eV (DD-r²SCAN and r²SCAN). Each charge's start came from a search of many sites, shapes and spins in r²SCAN and HSE06, on an earlier build. HSE06 relaxed those starts. To find two states that a downhill path joins, one charge's structure is then given the other charge and relaxed. Each method relaxed both states at those spins, and followed each along the line through the minima, with closed shells kept unpolarised. Lower electronic states were searched for at both minima's structures, and not at the other points. The points take a looser SCF tolerance than the default, which moved a test's energy by under 0.2 meV. Where the carrier leaves its orbital on the defect, the difference of the two curves is extended as a straight line. Levels have Kumagai and Oba's correction (Phys. Rev. B 89, 195205), and count from that method's own band edges. The ions beyond the cell are added, as a second vibration that a point charge displaces, to the relaxation energies, Huang–Rhys factors, light, barriers and cross-sections. Cross-sections follow Alkauskas, Yan and Van de Walle (Phys. Rev. B 90, 075202), on each method's anharmonic curves. All take HSE06's electron–phonon coupling with the bands within 26 meV of the edge, uncorrected for the cell's charge, and a point charge's Sommerfeld factor at HSE06's harmonic mean mass. That analysis is by our own code. There is no spin–orbit coupling, dispersion term, vibrational entropy or narrowing of the gap by vibrations.", "lab_check": {"result": "This kind missed most of the marks that were set before it was compared with measurements. Only its levels passed. The figures are HSE06's, mostly for Si, Ge and GaN, and no gate oxide or silicon nitride was checked.", "levels": "Passed in HSE06 and DD-r²SCAN, and missed in the other two. 55 of 57 were found, and missed by 0.13 eV on average (10% of the gap), and by up to 0.67. DD-r²SCAN's missed by 0.13, HISS's by 0.18 and r²SCAN's by 0.28. Differences within a host missed by 0.14 eV, which is 90% of their mean size, though those over 0.2 eV had the right sign in 93% of pairs. The only three in oxides (Ga₂O₃ and ZnO) were all about 0.4 eV too shallow (34 to 71% of their depth). HSE06's gaps of GaN and AlN are 8% too narrow, and the other hybrids' 5 to 16% too wide. Oxides' gaps may be further off.", "relaxation_energies": "Missed. 20 were too large by 0.17 eV on average (53% of the measured mean), as an offset and not a factor, and the other hybrids' were larger still. In GaN about 0.07 eV of that comes from how the measured ones are defined. Changes within a host were good to 28%, and those over 0.1 eV had the right sign in 96% of pairs. Ten phonon energies were 37% too low, largely as they leave out the ions beyond the cell.", "light": "Missed. All 16 energies were too low, by 0.45 eV on average (17%; DD-r²SCAN's missed by 12% and HISS's by 11%) and by up to 1.3 in ZnO, though changes over 0.2 eV within a host all had the right sign. Ten widths in GaN were within 11% on average, but their order was unreliable.", "cross_sections": "Missed badly. 30 of 44 got a value. The 16 that release under three times their relaxation energy were off by a median factor of 10, and by up to 10⁵. The other 14 were off by a median factor of about 6,000, and by up to 10¹⁰ or more, nearly all too low, as were all 7 at attractive centres.", "barriers": "Missed. The cross-sections' own had a value for only 11, which missed by 0.02 eV on average, or as much as their size. Of the 16 classical barriers on the curves, 8 were under 0.1 eV, and the rest were 0.12 to 2.3 eV. So a high barrier or a small cross-section here doesn't show that the real capture is slow."}, "known_error": "A random sample, of 69 levels of 25 defects, was repeated in HSE06 in a cell about twice as large, at one k-point. In gaps over 2 eV the levels moved by 0.3% of the gap on average, the relaxation energies by 1.5% of their mean and the barriers by 5% of theirs. In narrower gaps those were 1.3%, 7% and 27%, the last mostly in a few cases. Cross-sections typically moved under twofold, but at worst by over 10⁵ (in Ge). By the later, fuller set of those repeats, about one in nine distances between the minima, and one in seven Huang–Rhys factors, moved by 10% or more. Searching 26 crossings in all coordinates changed their barriers by about 20% of their mean, and lowered 5 by over 0.1 eV. In a small cell, VASP's HSE06 repeated 172 sums of the two relaxation energies to 0.3% of their mean in the wider gaps, and to 0.5% in the narrower. In one more it ended in another electronic state, and was 55% higher. A barrier that rests on an extended curve is rough. Searching 61 defects again, with three times the random moves, found a lower state at 7 of their 183 stable charges (4%).", "definitions": "Q is the mass-weighted distance along the straight line from the higher charge's minimum (x = 0) to the lower's (x = 1). A charge's relaxation energy is its energy at the other's structure above its own minimum. Its phonon energy is from the cell's curvature along Q about that minimum, and its Huang–Rhys factor counts the phonons in its relaxation. A barrier on the curves is the least classical energy at which the two states meet, with the carrier at its band's edge. Tunnelling or a crossing off the line can make a real activation energy far lower, and a repulsive centre's field adds to it. Marcus's is (released − λ)²/4λ, for the mean relaxation energy λ, where the two are within twofold. A capture is inverted if it releases more than the final charge's relaxation energy. Light's energies are vertical ones, between the level and that band's edge. They're given where they lie in the gap and both charges keep the carrier on the defect, and don't show that it glows. A width is at half height, for a Gaussian. It takes one vibration along the line for all those in the cell, and so is narrower than they would give wherever soft and stiff ones both take part. A cross-section is for direct capture by many phonons alone, into one final structure, and is the coefficient over √(3kT/m), with the density-of-states mass. It leaves out capture through excited or hydrogen-like states, other vibrations, Auger capture and light, so a real one can be far larger. The carrier is taken to be in its band, though many oxides trap holes by themselves. A host's atom between the sites, with an empty site beside it, has sometimes just swung aside by about 1 Å, with its bonds whole. A small v is a vacancy.", "notes_with_values_in_HSE06_unless_they_name_another_method": ["In this host HSE06 traps a hole with no defect, about 0.12 eV from its band's edge. So a defect binds one only by as much as its level is deeper than that.", "Some of these results are doubtful; see the notes after them."], "band_gap_eV": {"HSE06": 2.6, "DD-r²SCAN": 3.52, "HISS": 3.55, "r²SCAN": 1.67}, "level_above_valence_band_eV": {"HSE06": 1.97, "DD-r²SCAN": 2.22, "HISS": 2.45, "r²SCAN": 0.97}, "distance_between_the_minima_u½Å": {"HSE06": 3.8, "DD-r²SCAN": 4.14, "HISS": 4.38, "r²SCAN": 3.83}, "longest_move_of_an_atom_Å": {"HSE06": 0.54, "DD-r²SCAN": 0.65, "HISS": 0.69, "r²SCAN": 0.5}, "part_of_each_relaxation_energy_from_ions_beyond_the_cell_eV": 0.22, "states": [{"charge": 0, "net_spin_μB": 0, "structure_in_HSE06": "One O lies between the sites, with 1 O at 1.45 Å, 1 Si at 1.73 Å and 1 In at 2.30 Å. One Si lies 0.56 Å from a 6-fold site of In, with 4 O at 1.60 to 1.73 Å. A 6-fold site of In is empty, 3.42 Å from the O and 3.49 Å from the Si. A 4-fold site of O is empty, 1.65 Å from the O and 2.51 Å from the Si. The two empty sites are 2.18 Å apart. Those two atoms are 1.73 Å apart.", "relaxation_energy_eV": {"HSE06": 2.56, "DD-r²SCAN": 2.84, "HISS": 3.48, "r²SCAN": 1.36}, "phonon_energy_meV": {"HSE06": 72, "DD-r²SCAN": 74, "HISS": 79, "r²SCAN": 65}, "Huang_Rhys_factor": {"HSE06": 36.0, "DD-r²SCAN": 39.0, "HISS": 45.0, "r²SCAN": 21.0}}, {"charge": -1, "net_spin_μB": 1, "structure_in_HSE06": "One O lies between the sites, with 1 Si at 1.64 Å, 1 In at 2.14 Å and 3 O at 2.20 to 2.70 Å. One Si lies 0.51 Å from a 6-fold site of In, with 4 O at 1.62 to 1.69 Å. A 6-fold site of In is empty, 3.12 Å from the O and 3.42 Å from the Si. A 4-fold site of O is empty, 1.29 Å from the O and 2.39 Å from the Si. The two empty sites are 2.18 Å apart. Those two atoms are 1.64 Å apart.", "relaxation_is_a_rough_one_from_an_extended_curve_in": "HSE06, DD-r²SCAN, HISS and r²SCAN", "relaxation_energy_eV": {"HSE06": 3.39, "DD-r²SCAN": 3.68, "HISS": 3.94, "r²SCAN": 2.83}, "phonon_energy_meV": {"HSE06": 31, "DD-r²SCAN": 28, "HISS": 27, "r²SCAN": 29}, "Huang_Rhys_factor": {"HSE06": 100.0, "DD-r²SCAN": 130.0, "HISS": 140.0, "r²SCAN": 92.0}}], "electron_capture": {"reaction": "Si_In–v_In(0) + e⁻ → Si_In–v_In(-1)", "centre": "neutral", "energy_released_eV": {"HSE06": 0.64, "DD-r²SCAN": 1.3, "HISS": 1.09, "r²SCAN": 0.7}, "barrier_rests_on_an_extended_curve_in": "HSE06, DD-r²SCAN, HISS and r²SCAN", "barrier_on_the_curves_eV": {"r²SCAN": "0.2 to 0.5, by where the extension begins"}, "Marcus's_barrier_eV": {"HSE06": 0.46, "DD-r²SCAN": 0.29, "HISS": 0.46}, "no_cross_section": "No usable electron–phonon coupling was obtained."}, "hole_capture": {"reaction": "Si_In–v_In(-1) + h⁺ → Si_In–v_In(0)", "centre": "attractive", "energy_released_eV": {"HSE06": 1.97, "DD-r²SCAN": 2.22, "HISS": 2.45, "r²SCAN": 0.97}, "Marcus's_barrier_eV": {"HSE06": 0.09, "DD-r²SCAN": 0.08, "HISS": 0.11}, "no_cross_section": "No usable electron–phonon coupling was obtained."}, "agreement_between_methods": {"the_level_lies": {"in the gap's upper half": "HSE06, DD-r²SCAN, HISS and r²SCAN"}, "the_lower_barrier_on_the_curves_is": {"the hole's": "HSE06, DD-r²SCAN and HISS"}, "the_electron's_capture_is": {"not inverted": "HSE06, DD-r²SCAN, HISS and r²SCAN"}, "the_hole's_capture_is": {"not inverted": "HSE06, DD-r²SCAN, HISS and r²SCAN"}, "range_of_λ_among_the_hybrids_as_percent_of_its_mean": 22}, "atoms_in_HSE06": {"orbital_that_takes_the_carrier": "By Löwdin's projections at x = 0.4 and one k-point, which can make like atoms differ, it has 47% on O2 (mostly p) and 38% on O1 (mostly p), and 1% on the half of the atoms that is furthest from the defect.", "bonds_and_near_distances_that_change_most_Å_from_0_to_-1": ["O1–O2 1.447 → 2.203", "O2–In1 2.467 → 2.223", "O1–In1 2.302 → 2.137", "O2–In4 2.223 → 2.109", "In3–O2 2.230 → 2.124", "O1–Si1 1.729 → 1.636", "O7–O3 3.312 → 3.365", "O8–O3 5.065 → 5.113", "O9–O3 4.186 → 4.232"], "columns": "atom | place at x = 0, in Å from the defect's middle | move to x = 1, in Å | moments at x = 0 and 1, in μB | Bader charges likewise", "nearest_atoms": ["Si1 | 1.34 0.77 -0.66 | -0.06 -0.10 0.04 | 0.00 0.01 | 3.28 3.28", "O1 | 0.29 -0.49 -1.22 | -0.05 -0.08 0.37 | 0.00 0.26 | -0.90 -1.39", "O2 | 0.18 -0.67 -2.65 | -0.32 -0.29 -0.34 | 0.00 0.66 | -0.68 -0.88", "O3 | 0.59 1.85 0.24 | 0.04 0.02 0.00 | 0.00 0.01 | -1.54 -1.54", "O4 | 2.32 1.35 -1.84 | -0.07 -0.08 -0.01 | 0.00 0.00 | -1.55 -1.55", "O5 | 2.26 -0.23 0.29 | 0.11 0.03 0.02 | 0.00 0.01 | -1.52 -1.50", "In1 | -1.42 -2.02 -1.36 | 0.10 0.09 -0.03 | 0.00 0.00 | 1.96 2.00", "O6 | 0.20 -0.56 3.11 | -0.01 0.02 -0.02 | 0.00 0.00 | -1.27 -1.27", "O7 | -2.71 1.70 0.02 | -0.01 0.01 0.02 | 0.00 0.00 | -1.28 -1.28", "O8 | -2.86 -0.88 2.76 | -0.01 0.01 0.01 | 0.00 0.00 | -1.28 -1.29", "O9 | -2.46 2.16 3.09 | -0.01 0.01 0.01 | 0.00 0.00 | -1.29 -1.29", "In2 | 1.40 -1.67 1.85 | -0.04 0.05 -0.07 | 0.00 0.00 | 1.93 1.94", "O10 | -0.40 2.10 -2.28 | -0.04 -0.01 -0.01 | 0.00 0.00 | -1.30 -1.30", "O11 | -2.19 -2.99 0.27 | 0.02 0.03 -0.04 | 0.00 0.00 | -1.31 -1.32", "In3 | -1.38 0.69 -3.48 | -0.03 -0.02 -0.01 | 0.00 0.01 | 1.98 1.99", "In4 | 1.29 -2.39 -3.52 | -0.01 -0.03 -0.01 | 0.00 0.01 | 1.98 1.98"]}, "curves_in_HSE06": {"columns": "x | Q in u½Å | the cell's energy in eV above its own minimum, of Si_In–v_In(0) | of Si_In–v_In(-1). Brackets mark a point that the curve leaves out, as one charge's electrons are changing their state there or before it, and a dash one that wasn't obtained.", "points": ["-0.42 | -1.61 | 2.657 | (4.034)", "-0.33 | -1.26 | 1.446 | (2.826)", "-0.24 | -0.89 | 0.632 | (2.015)", "-0.15 | -0.59 | 0.246 | (1.630)", "0.00 | 0.00 | 0.000 | (1.387)", "0.20 | 0.76 | 0.264 | (1.638)", "0.40 | 1.52 | 0.838 | 1.013", "0.60 | 2.28 | 1.485 | 0.375", "0.80 | 3.04 | 2.019 | 0.078", "1.00 | 3.80 | 2.342 | 0.000", "1.26 | 4.77 | (2.564) | 0.088", "1.70 | 6.45 | (2.833) | 0.520", "2.20 | 8.36 | – | 1.479", "2.57 | 9.76 | – | 2.653"]}, "host_crystal": {"primitive_cell_Å": ["5.0785 5.0785 5.0785", "5.0785 -5.0785 -5.0785", "-5.0785 5.0785 -5.0785"], "supercell_matrix": [[-1, 1, 0], [-1, -1, -2], [-1, -2, -1]], "nearest_image_Å": 14.4, "means_over_directions_in_r²SCAN": {"optical_permittivity": 4.31, "static_permittivity": 10.5, "mean_longitudinal_optical_phonon_meV": 70}, "masses_of_one_band_and_valley_in_HSE06": {"electron": {"density_of_states": 0.22, "harmonic_mean": 0.22}, "hole": {"density_of_states": 5.0, "harmonic_mean": 4.4}}}, "notes_on_the_results": {"notes_with_values_in_HSE06_unless_they_name_another_method": ["This Si_In–v_In(0) lies 0.28 eV above the lowest that was found at that charge, which lies on site 2 of In's 2 kinds (6 O at a mean 2.19 Å in the crystal) and site 2 of In's 2 kinds (6 O at a mean 2.19 Å in the crystal). The level between the two charges' lowest states, which needs a change of site, is at 2.25 eV from the valence band's edge.", "Si_In–v_In(0) is never the lowest charge (a negative U), by at least 0.03 eV: +1 and -2 are equal at 1.93 eV from the valence band's edge, though their lowest states and its own aren't all on one kind of site.", "At the other charge's structure Si_In–v_In(0) has a lower electronic state than the one whose values are given: by 0.91 eV in HSE06 (net spin 0 μB), 1.31 eV in DD-r²SCAN (net spin 2 μB), 1.55 eV in HISS (net spin 0 μB) and 0.54 eV in r²SCAN (net spin 2 μB).", "Si_In–v_In(-1) is never the lowest charge (a negative U), by at least 0.36 eV: +1 and -2 are equal at 1.93 eV from the valence band's edge, though their lowest states and its own aren't all on one kind of site.", "In DD-r²SCAN and HISS an atom moves by over 0.6 Å, so one straight vibration describes the change only roughly."]}, "run_times": ["HSE06 relaxation and search for lower electronic states in our DFT code, 4 runs (159 atoms): 22 to 38 s each on one H100.", "HSE06 in our DFT code: both charges' relaxations, the points of both curves, and the searches for lower electronic states (159 atoms): 254 s on one H100.", "HSE06 relaxation of the perfect supercell, and band edges in the primitive cell, in our DFT code (160 atoms): 18 s on one H200.", "DD-r²SCAN in our DFT code: both charges' relaxations, the points of both curves, and the searches for lower electronic states (159 atoms): 466 s on one H100.", "DD-r²SCAN relaxation of the perfect supercell, and band edges in the primitive cell, in our DFT code (160 atoms): 17 s on one H100.", "HISS in our DFT code: both charges' relaxations, the points of both curves, and the searches for lower electronic states (159 atoms): 417 s on one H100.", "HISS relaxation of the perfect supercell, and band edges in the primitive cell, in our DFT code (160 atoms): 38 s on one H200.", "r²SCAN in our DFT code: both charges' relaxations, the points of both curves, and the searches for lower electronic states (159 atoms): 1,436 s on 32 vCPUs (AMD EPYC 9755).", "r²SCAN relaxation of the perfect supercell, and band edges in the primitive cell, in our DFT code (160 atoms): 28 s on 32 vCPUs (AMD EPYC)."]}